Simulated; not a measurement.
{"formula": "Y2Bi2O", "space_group": "C2/m", "property": "optical response and colour of a metal", "method": {"name": "r²SCAN+rVV10", "program": "dft", "known_error": "In our tests on 21 metals, its reflectance near 633 nm missed the measured one by 4 percentage points in the median, but by 19 to 28 in copper, TiN and AuAl₂, and in an earlier test by 38 in VN."}, "notes": ["The spectrum is that of independent particles, without local fields or spin–orbit coupling. The free electrons' damping isn't calculated, but taken as 0.1 eV. The transitions between bands are smeared by 0.1 eV, and their lifetimes, which would smooth peaks and dips, are left out.", "A reflectance is a flat surface's at normal incidence, and the colour is that of its mirror reflection in daylight. They and ε are means over polarisations. The film is free-standing and has that mean ε, and the sunlight is AM1.5G. The sphere is far smaller than the wavelength, and a value for a range is a mean over photon energy.", "The lowest plasmon is taken as the first energy at which ε₁ rises through zero with an ε₂ under 2, or under 5 if that zero is sharp. The strongest peak of energy loss can lie far higher. Over 8 eV ε₁ often grazes zero, so the plasmon can be many eV wide, and another zero could have counted. Its energy hasn't been tested against measurement."], "values": {"unscreened_plasma_energy_of_free_electrons_eV": 2.5, "least_unscreened_plasma_energy_over_polarisations_eV": 1.16, "polarisation_of_plasmon_and_onset": "in the direction in which the crystal conducts best", "lowest_plasmon_eV": 14.01, "interband_onset_eV": null, "reflectance_percent": {"450 nm": 40, "550 nm": 41, "633 nm": 40, "650 nm": 40}, "permittivity_at_633_nm": {"ε1": 7.7, "ε2": 13}, "interband_ε2": {"0.5 eV": 16, "0.75 eV": 9.3, "1 eV": 7.6, "1.25 eV": 8.6, "1.5 eV": 15, "2 eV": 13, "3 eV": 13, "5 eV": 8.2}, "colour_CIELAB": {"L*": 70, "a*": -1, "b*": 0, "C*": 1}, "sunlight_absorbed_by_an_opaque_piece_percent": 58, "daylight_through_a_10_nm_film_percent": 32, "width_of_hyperbolic_range_eV": 0.23, "absorption_of_a_small_sphere_in_water_um2_per_um3": {"400 to 700 nm": 13, "700 to 1350 nm": 5.6}, "mean_interband_ε2_from_800_to_2500_nm": 10}, "structure": {"cell": {"a": 13.228, "b": 4.113, "c": 11.199, "beta": 123.16}, "sites": [["Y", "4i", 0.0338, 0, 0.1951], ["Y", "4i", 0.1961, 0, 0.5804], ["Bi", "4i", 0.3612, 0, 0.936], ["Bi", "4i", 0.4489, 0, 0.3371], ["O", "4i", 0.2127, 0, 0.3935]], "relaxed_in": "r²SCAN+rVV10", "starting_structure": "a calculated one from the Alexandria database"}, "ground_state": {"method": "r²SCAN+rVV10", "program": "dft", "energy_above_hull_meV_per_atom": 94, "magnetic_order": "none"}, "notes_on_the_results": {"notes": ["The free electrons' plasma energy is 2.50 eV (3.1 along b, 2.7 at 5° from c and 1.2 nearly perpendicular to the bc plane). The plasmon is given for light polarised in the direction in which the crystal conducts best. That polarisation's ε₁ first rises through zero at 1.23 eV, but with an ε₂ of 9.0 that is too damped to count as a plasmon. The lowest zero that is sharp, or has little loss, is the plasmon at 14.01 eV.", "Up to 8 eV, the mean ε₂ of the transitions between bands has a local peak of 16 at 1.6 eV. For light polarised in the direction in which the crystal conducts best, the ε₂ of the transitions between bands is already over 1 at 0.3 eV, the lowest energy that is looked at, so no onset is given. A clear window, in which it stays under 1 just above the plasmon, is looked for only where the plasmon lies under 5 eV.", "At 633 nm, by axis, ε is 3.8 + 7.2i along b, 4.9 + 19i nearly perpendicular to the ab plane and 14 + 13i at 5° from a. Depending on the polarisation, the reflectance runs from 30 to 50%, a contrast of 19 points by the unrounded values.", "The absorption of a small sphere of it in water has no strong, clear peak between 0.5 and 5 eV, but rises to 60 μm² per μm³ by 5 eV. The sphere's plasmon needs ε₁ near −3.5 and a small ε₂.", "From 0.43 eV to 0.66 eV the crystal is hyperbolic: ε₁ is negative for one polarisation and positive for another, and in both larger in size than ε₂. The loss matters least at 0.56 eV, where ε is −28 + 25i along b and 13 + 6.6i perpendicular to the bc plane. Its lower end is set by the positive ε₁, and just beyond it ε is 9.4 + 9.5i perpendicular to the bc plane. Its upper end is set by the negative ε₁, and just beyond it ε is −16 + 16i along b.", "The remaining notes are on the crystal's structure and ground state.", "Spin–orbit coupling takes the ground state's density of states at the Fermi level from 0.22 to 0.27 per eV per atom."]}, "run_times": {"this_property": ["r²SCAN+rVV10 single point with independent-particle optics (10 atoms, 240 k-points, 91 empty bands): 20 min on 16 vCPUs (AMD EPYC)."]}}